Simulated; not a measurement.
{"formula": "Cs10AlO5", "space_group": "Pnnm", "property": "band gap", "method": {"name": "HSE06, without phonons or spin–orbit coupling", "program": "dft", "known_error": "In our tests HSE06 closed several narrow gaps, of up to 0.3 eV, and an optical one of 0.75 eV. A zero can also be false where the real crystal has a lower symmetry."}, "notes": ["The calculation keeps the crystal's symmetry, so it could miss a gap that needs orbitals or charges to order, or atoms to pair."], "structure": {"cell": {"a": 11.123, "b": 23.723, "c": 12.079}, "sites": [["Cs", "4g", 0.0755, 0.0672, 0], ["Cs", "4g", 0.1389, 0.321, 0], ["Cs", "4g", 0.2673, 0.9252, 0], ["Cs", "4g", 0.3619, 0.4602, 0], ["Cs", "4g", 0.3651, 0.6303, 0], ["Cs", "4g", 0.4426, 0.2248, 0], ["Cs", "8h", 0.088, 0.8562, 0.2627], ["Cs", "8h", 0.2027, 0.5404, 0.2462], ["Al", "4e", 0, 0, 0.246], ["O", "4g", 0.3814, 0.3326, 0], ["O", "8h", 0.0653, 0.0534, 0.3311], ["O", "8h", 0.1155, 0.9706, 0.1595]], "relaxed_in": "r²SCAN+rVV10", "starting_structure": "a calculated one from the Materials Cloud three-dimensional crystals database, as copied in the data set Massive Atomic Diversity"}, "values": {"band_gap_eV": 0.0}, "ground_state": {"method": "r²SCAN+rVV10", "program": "dft", "energy_above_hull_meV_per_atom": 0, "band_gap_eV": 0.0, "magnetic_order": "none"}, "run_times": {"this_property": ["HSE06 single point with band energies (64 atoms, 2 k-points, bands at 3 k-points): 1.9 min on 32 vCPUs (Intel Xeon)."]}}